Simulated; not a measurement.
{"formula": "Ac2NiScO6", "space_group": "C2/m", "property": "Bader charges", "method": {"name": "r²SCAN+U (U = 2.4 eV on Ni), with Bader's analysis of the density", "program": "our DFT code", "known_error": "In our tests on over 100 crystals, our DFT code's and VASP's mean charges of an element differed by 0.01 e in the median, and by about 0.3 e at most, in perchlorates, where our DFT code's match a calculation with all the electrons."}, "notes": ["Sites are numbered by element in the order of the structure's list, and are given only where an element's atoms differ by 0.05 e or more.", "A Bader charge is not an oxidation state: in a salt it's usually smaller, and in an alloy it also counts how the atoms share the space.", "Our own script averages the atoms' charges, and gives any maximum of the density on a bond between two like atoms of a non-metal or metalloid to those atoms.", "The values leave out spin–orbit coupling.", "The remaining notes are on the crystal's structure and ground state.", "In our tests on oxides, the gap in r²SCAN with a U missed measured ones by 0.5 eV on average, and was about as often too wide as too narrow.", "r²SCAN+U can choose the wrong magnetic order, or give one to a crystal that really has none."], "values": {"mean_charges_e": {"Ni": 1.47, "Sc": 2.03, "Ac": 2.27, "O": -1.34}, "charges_of_unlike_sites_e": {"O1": -1.4, "O2": -1.31}, "mean_basin_volumes_Å3": {"Ni": 7.4, "Sc": 7.8, "Ac": 20.2, "O": 12.2}}, "structure": {"cell": {"a": 9.907, "b": 5.543, "c": 5.613, "beta": 123.56}, "sites": [["Ni", "2a", 0, 0, 0], ["Sc", "2d", 0, 0.5, 0.5], ["Ac", "4i", 0.2526, 0, 0.7566], ["O", "4i", 0.2534, 0, 0.3098], ["O", "8j", 0.0299, 0.2404, 0.7921]], "relaxed_in": "r²SCAN+U (U = 2.4 eV on Ni)", "starting_structure": "a calculated one from the Alexandria database"}, "ground_state": {"method": "r²SCAN+U", "program": "our DFT code", "energy_above_hull_meV_per_atom": 36, "magnetic_order": "antiferromagnetic"}, "notes_on_the_results": {"notes": ["The remaining notes are on the crystal's structure and ground state.", "The crystal's relaxation began in space group P2_1/c with 20 atoms in the primitive cell, and ended within 0.03 Å of the higher symmetry of space group C2/m."]}, "run_times": {"this_property": ["Our DFT code, r²SCAN+U single point with Bader charges (40 atoms, 84 k-points, spin-polarised): 5.4 min on 16 vCPUs (Intel Xeon)."]}}